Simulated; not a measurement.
{"formula": "Na4Zn2SnGe", "space_group": "Amm2", "property": "orbital make-up of the electronic states", "method": {"name": "r²SCAN, with Löwdin's projections of the states", "program": "our DFT code", "known_error": "In our tests on 61 crystals, our DFT code and VASP agreed within 0.05 eV on a centre and 1 point on a share nine times in ten, but another choice of orbitals often changes a share by 10 to 60% of itself, and typically moves a centre by 0.1 eV, or by 0.3 for an early metal's d and 0.7 for a metal's p."}, "notes": ["Our DFT code projects the states on free atoms' orbitals, made orthogonal by Löwdin's method, and our own script averages over energy, so counts and shares are approximate.", "A shell's centre is the mean energy of the middle 80% of its filled states, over all its element's atoms, and its marks are the means around their 10% and 90% points. Its count includes its share of the bonds, so a formally empty shell has one too.", "In our tests against measurement (in arXiv:1505.05245 and arXiv:2007.11150), r²SCAN put the d states of Zn and Cd 1.6 to 3.2 eV too high.", "Energies are from the Fermi level, and states are counted down to −17 eV. A shell may have gaps between its marks, so its centre is a mean and needn't be a level. Weight in a distant band can pull a mark far out, and the centre too.", "Densities of states are of both spins, and are converged to about 5%, except beside narrow peaks and in dips. Those at the Fermi level are averaged over about 0.1 eV, so beside a steep edge they take in its tail.", "These states are calculated without spin–orbit coupling, which would split Sn 5p."], "caution": "Some of these results are doubtful; see the notes after them.", "values": {"filled_shells": {"Zn 3d": {"electrons_per_atom": 10.0, "centre_eV": -7.49, "lower_mark_eV": -7.9, "upper_mark_eV": -7.2}, "Sn 5s": {"electrons_per_atom": 1.7, "centre_eV": -6.95, "lower_mark_eV": -8.4, "upper_mark_eV": -3.5}, "Sn 5p": {"electrons_per_atom": 4.0, "centre_eV": -1.61, "lower_mark_eV": -3.9, "upper_mark_eV": -0.6}, "Ge 4s": {"electrons_per_atom": 1.7, "centre_eV": -7.92, "lower_mark_eV": -9.4, "upper_mark_eV": -3.6}, "Ge 4p": {"electrons_per_atom": 4.0, "centre_eV": -1.72, "lower_mark_eV": -4.1, "upper_mark_eV": -0.6}}, "states_at_the_fermi_level_per_eV_per_atom": 0.073, "mean_states_per_eV_per_atom_in_ranges_from_the_fermi_level": {"−1.5 to 0 eV": 0.43, "−0.3 to 0 eV": 0.052, "0 to 0.3 eV": 0.11, "0 to 1.5 eV": 0.19}, "shares_at_the_fermi_level_percent": {"Sn 5p": 22, "Ge 4p": 20, "Ge 4s": 1, "the rest": 56}, "states_at_the_fermi_level_per_eV_per_atom_of_its_element": {"Zn 3d": 0.001, "Sn 5s": 0.002, "Sn 5p": 0.13, "Ge 4s": 0.005, "Ge 4p": 0.12}}, "structure": {"cell": {"a": 5.533, "b": 9.372, "c": 7.626}, "sites": [["Na", "4d", 0, 0.1715, 0], ["Na", "4e", 0.5, 0.1792, 0.2872], ["Zn", "4c", 0.2555, 0, 0.6606], ["Sn", "2a", 0, 0, 0.3765], ["Ge", "2b", 0.5, 0, 0.9217]], "relaxed_in": "r²SCAN", "starting_structure": "a calculated one from the Open Quantum Materials Database"}, "ground_state": {"method": "r²SCAN", "program": "our DFT code", "energy_above_hull_meV_per_atom": 16, "magnetic_order": "none"}, "notes_on_the_results": {"notes": ["Within 1.5 eV of the Fermi level the density of states, per eV and atom and averaged over about 0.1 eV, is highest (0.80) at −0.80 eV. It stays above half of that from −1.83 to −0.48 eV, which reaches beyond those 1.5 eV. Within 1.5 eV of the Fermi level it is lowest (0.045) at −0.10 eV.", "The rest of the states lies in shells that aren't named, such as most elements' outer s, or in no orbital, as between the atoms. At the Fermi level it is so large that the named shells are a poor description. Most metals' empty p shells aren't projected on, so their neighbours' counts and shares take in part of that weight."]}, "run_times": {"this_property": ["Our DFT code, r²SCAN single point with density of states (8 atoms, 252 k-points, 1,452-point k-mesh for the density of states): 34 s on 16 vCPUs (Intel Xeon)."]}}